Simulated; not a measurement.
{"formula": "Cs2Pa3ReO12", "space_group": "R-3m", "property": "orbital make-up of the electronic states", "method": {"name": "r²SCAN, with Löwdin's projections of the states", "program": "our DFT code", "known_error": "In our tests on 61 crystals, our DFT code and VASP agreed within 0.05 eV on a centre and 1 point on a share nine times in ten, but another choice of orbitals often changes a share by 10 to 60% of itself, and typically moves a centre by 0.1 eV, or by 0.3 for an early metal's d and 0.7 for a metal's p."}, "notes": ["Our DFT code projects the states on free atoms' orbitals, made orthogonal by Löwdin's method, and our own script averages over energy, so counts and shares are approximate.", "A shell's centre is the mean energy of the middle 80% of its filled states, over all its element's atoms, and its marks are the means around their 10% and 90% points. Its count includes its share of the bonds, so a formally empty shell has one too.", "What a shell has below the lowest energy that is counted, as in the 2s bands of N, O and F, is left out, so its count can be short.", "Energies are from the valence-band top, and states are counted down to −12 eV, or −17 for Cs 5p. A shell may have gaps between its marks, so its centre is a mean and needn't be a level. Weight in a distant band can pull a mark far out, and the centre too.", "In reality the 5f states of Pa are much changed by spin–orbit coupling and by correlation, which are left out, so their figures are only a rough guide.", "The shares of the highest filled and the lowest empty state are means over any states that are degenerate with them. Those within 0.3 eV can differ, since a flatter band nearby can outweigh that state.", "The rest of the states lies in shells that aren't named, such as most elements' outer s, or in no orbital, as between the atoms. Most metals' empty p shells aren't projected on, so their neighbours' counts and shares take in part of that weight.", "The empty d shell of Cs isn't projected on, so the other atoms' shares take in part of that weight.", "The d shell of Pa is wide enough to take in part of the neighbours' states, so its weight in the filled states can be too high.", "These states are calculated without spin–orbit coupling, which would split Cs 5p and Re 5d.", "The remaining notes are on the crystal's structure and ground state.", "Few compounds of Pa have been made, so a missing competing phase is likelier than usual.", "Where empty 5f levels set the gap, that in r²SCAN can be far narrower than a hybrid functional's, and we haven't tested it against measurement.", "With spin–orbit coupling a gap in r²SCAN is usually too narrow, so it needn't be nearer the real one than the gap without."], "structure": {"cell": {"a": 7.969, "c": 18.974}, "sites": [["Cs", "6c", 0, 0, 0.3781], ["Pa", "9d", 0.5, 0, 0.5], ["Re", "3a", 0, 0, 0], ["O", "18h", 0.1112, 0.8888, 0.944], ["O", "18h", 0.1276, 0.8724, 0.1931]], "relaxed_in": "r²SCAN", "starting_structure": "a calculated one from the Alexandria database"}, "values": {"filled_shells": {"Cs 5p": {"electrons_per_atom": 6.0, "centre_eV": -6.98, "lower_mark_eV": -7.1, "upper_mark_eV": -6.9}, "Pa 6d": {"electrons_per_atom": 1.6, "centre_eV": -2.85, "lower_mark_eV": -4.9, "upper_mark_eV": -1.5}, "Pa 5f": {"electrons_per_atom": 1.5, "centre_eV": -1.65, "lower_mark_eV": -3.1, "upper_mark_eV": -0.5}, "Re 5d": {"electrons_per_atom": 3.7, "centre_eV": -5.02, "lower_mark_eV": -5.8, "upper_mark_eV": -4.2}, "O 2p": {"electrons_per_atom": 4.7, "centre_eV": -2.02, "lower_mark_eV": -4.5, "upper_mark_eV": -0.5}}, "shares_within_0.3_eV_of_the_valence_band_top_percent": {"O 2p": 86, "Pa 5f": 7, "the rest": 7}, "shares_within_0.3_eV_of_the_conduction_band_bottom_percent": {"Re 5d": 48, "O 2p": 30, "Pa 5f": 14, "Pa 6d": 5, "the rest": 4}, "shares_of_the_highest_filled_state_percent": {"O 2p": 77, "Pa 5f": 15, "the rest": 9}, "shares_of_the_lowest_empty_state_percent": {"Re 5d": 48, "O 2p": 27, "Pa 5f": 16, "Pa 6d": 4, "the rest": 5}}, "ground_state": {"method": "r²SCAN", "program": "our DFT code", "energy_above_hull_meV_per_atom": 68, "magnetic_order": "none"}, "notes_on_the_results": {"notes": ["The highest energy at which Cs 5p holds most of the states is −6.87 eV, and the next band begins 0.75 eV above that."]}, "run_times": {"this_property": ["Our DFT code, r²SCAN single point with density of states (18 atoms, 4×4×4 k-mesh, 9×9×9 k-mesh for the density of states): 47 s on 16 vCPUs (Intel Xeon)."]}}